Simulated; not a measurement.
{"step": "TiI4* + SiI3* → TiI3* + SiI4*", "face": "C54-TiSi₂(131)", "about": "Part of a network of reactions for the thermal atomic layer deposition of TiSi2 on itself. The slab was cut from the crystal at rev-vdW-DF2's lattice (a = 4.805, b = 8.267, c = 8.541 Å), and is 7.5 Å thick, with its lowest 50% of atoms held and Si and Ti outermost. In rev-vdW-DF2 its surface energy is 10% above that of the lowest face that was tried, (111), at chemical potentials midway between those of the film's equilibria with its two neighbouring solids. In rev-vdW-DF2's tests of this slab with Cl, CO and an adatom, a finer k-mesh than the energies' moved an energy of adsorption by up to 0.01 eV (0.8%), a wider cell (where the site was the same) by 0.008 eV (0.5%), and more held layers by 0.01 eV (0.7%), where the percentages are of those energies' mean size. By rev-vdW-DF2's static energies this ending would take up more Si even at the film's Si-poor limit, so a lone fragment here binds to a face that would probably be partly covered. The film is taken to be this form of the crystal, though it may grow in another, or be amorphous.", "method": "Plane-wave PAW DFT in our DFT code. rev-vdW-DF2 made the structures and vibrations, from starts that learned potentials proposed, and r²SCAN+rVV10, optB88-vdW and RPBE are single points on those structures. optB88-vdW is close kin to rev-vdW-DF2, so their agreement shows little, and RPBE has no dispersion, so it binds large fragments too weakly. A star marks what is adsorbed. Each fragment is alone in its cell on a clean face, where a film that grows is crowded and rough. Energies are electronic, with no zero-point energy unless they say so. The slab is Ti40Si80, with its lowest 60 atoms held, in a cell of 1.84 nm² by 25 Å, with a dipole correction. Its k-mesh is 2×2 shifted for structures and 3×3 for energies, which are extrapolated from a Gaussian smearing of 0.2 eV. Each energy had a search for lower electronic states. rev-vdW-DF2's also tested for a magnet, and the other methods have spin only where it found one. Wavenumbers are with the slab held still, so by the reduced mass the stretch of a bond to one of its atoms is too low, by up to about half where that atom is much the lighter. Reactants and products are each at their lowest found, and apart, from runs that aren't among those timed here. For a metal complex that any cycle doses, a whole silane, H2, O2, O3 and N2O, that is only among the forms in which it lands from the gas. Atoms count as bonded within 1.22 times the sum of their covalent radii plus 0.1 Å, and hollows of different stacking aren't told apart.", "search": "The learned potential PET-MAD began 36 scans and 80 guesses with the bonds half made, and refined the lowest, which it also tried at 24 other places. Another learned potential climbed from 32 copies of the lowest tops. DFT tried 1 of the lowest paths, and a lower one may exist. Moves between sites and conformers are taken to be faster than the step. One calculator jumped between all these structures, which is the likely cause of any warning on its trajectory's energy.", "known_errors": ["Against 15 barriers of small molecules on Ru, Rh, Ir and NiAl, derived from measurements (three are those of functionals that match molecular beams, one of them RPBE), the mean absolute error was 0.41 eV (46% of the mean size) in rev-vdW-DF2, 0.50 (55%) in r²SCAN+rVV10, 0.35 (39%) in optB88-vdW and 0.16 (18%) in RPBE. On average rev-vdW-DF2 put the 7 from the gas 0.56 eV (77%) too low, the 5 splittings on the surface 0.29 eV (31%) too low and the 3 recombinations 0.28 eV (22%) too high. In rev-vdW-DF2, 29 differences between them of over 0.2 eV (0.87 on average) were 58% off, and 86% had the right sign. So rev-vdW-DF2 missed our pass mark (0.2 eV and 25%, with differences under 50% off and 85% right in sign). RPBE met it. Trends between faces are barely tested. No measured case had a halogen, a precursor or a large ligand, or was on Mo or a silicide.", "In all 26 whole reactions that were checked against tabulated enthalpies (of metal halides, carbonyls and RuO₄), all four methods put the way from the gaseous precursor to the film too far uphill, by a mean 1.6 to 1.9 eV a molecule (47% to 57% of the mean size). Their spread doesn't show this error, and how it's shared among the steps is unknown.", "A random 162 steps were searched again on PET-MAD alone, about three times as hard and from another seed. In rev-vdW-DF2 its top was over 0.1 eV lower (about 14% of a typical barrier) in 24, and that much higher in 11. Only 10 of the lower ones were converged saddles that lead to the products, and those were at most 0.5 eV lower.", "As a test of the program alone, VASP made r²SCAN+rVV10 single points on the same structures for 1099 steps of smaller fragments without spin. Its barriers differed from our DFT code's by a mean 0.004 eV (0.6% of their mean size), and by at most 0.03."], "outcome": "On the lowest proposed path DFT couldn't converge this step's saddle, so the barrier is only an estimate, which may be too high or too low. The top is no stationary point: DFT relaxed it with its reacting coordinates held where PET-MAD's path was highest, and with springs on any other bond within the adsorbate that was about to part. ", "in_rev-vdW-DF2": {"apart": {"TiI4*": "Ti to 2 Si and 2 Ti; I to 1 Si and 1 Ti; I to 1 Ti (×3)", "SiI3*": "I to 1 Ti (×2); Si to 1 Si and 2 Ti", "TiI3*": "Ti to 2 Si and 3 Ti; I to 1 Si and 1 Ti; I to 1 Ti (×2)"}, "at_the_top": {"bonds_to_the_slab_Å": {"Ti1–Si(s)": [2.51, 2.52], "Ti1–Ti(s)": [3.07, 3.14, 3.24], "I2–Ti(s)": [2.78], "I3–Ti(s)": [2.97], "I4–Ti(s)": [2.73], "I5–Ti(s)": [2.87], "I6–Ti(s)": [2.77], "Si7–Si(s)": [2.55], "I8–Ti(s)": [2.89]}, "own_bonds_Å": {"Ti1–I2": 2.72, "Ti1–I3": 2.71, "Ti1–I4": 2.79, "I6–Si7": 2.74, "Si7–I8": 2.72, "Si7–I9": 2.56}, "bader_charge_e": -1.15, "bader_charges_e": {"Ti1": 1.25, "I2": -0.51, "I3": -0.46, "I4": -0.51, "I5": -0.43, "I6": -0.4, "Si7": 0.69, "I8": -0.38, "I9": -0.4}, "work_function_eV": {"clean": 4.37, "with_it": 4.71}, "d_band_centre_of_the_bonded_atoms_when_clean_eV": 1.1, "largest_move_of_a_slab_atom_Å": 0.28, "wavenumbers_cm-1": "44i 9 25 31 34 38 42 47 55 56 61 67 72 76 78 90 91 96 97 102 115 167 188 211 244 251 304", "structure_Å": "Ti1 0.00 0.00 1.69; I2 -1.93 -1.62 2.71; I3 2.56 0.62 2.33; I4 -0.93 2.43 2.72; I5 1.60 -3.47 2.21; I6 -1.98 -6.32 2.71; Si7 0.74 -6.51 2.49; I8 0.68 -9.22 2.26; I9 1.79 -6.39 4.83; Si(s) -0.81 0.24 -0.67; Ti(s) 1.88 0.97 -0.53; Ti(s) -1.55 -2.15 0.01; Ti(s) -0.77 2.66 0.00; Si(s) 0.98 -1.42 -0.15; Ti(s) 1.20 -3.88 -0.61; Ti(s) -2.19 -7.01 0.02; Si(s) 0.47 -6.28 -0.03; Ti(s) 0.47 -8.75 -0.59"}}, "notes": ["SiI4* has no energy, as it relaxed to SiI3* + I*.", "Whatever has over nine atoms other than H, or touched its own image, is in a wider cell than the rest. Each energy is taken against its own cell's clean slab."], "run_times": ["a search for a fragment's poses with the learned potential PET-MAD (125 atoms): 1,738 s on 16 vCPUs (AMD EPYC).", "a search for a step's saddles with the learned potential PET-MAD (129 atoms): 3,371 s on 16 vCPUs (Intel Xeon).", "rev-vdW-DF2 search for a saddle and its ends in our DFT code, with the learned potential PET-MAD choosing the steps, 2 runs (129 atoms): 1,663 to 10,316 s each on 16 vCPUs (Intel Xeon).", "rev-vdW-DF2 relaxation of a slab in our DFT code (120 atoms): 102 s on 16 vCPUs (AMD EPYC).", "rev-vdW-DF2 single point on a slab in our DFT code, with a search for lower electronic states, 3 runs (120 to 129 atoms): 82 to 866 s each on 16 vCPUs (AMD EPYC, Intel Xeon).", "r²SCAN+rVV10 single point on a slab in our DFT code, with a search for lower electronic states, 2 runs (120 to 129 atoms): 260 to 370 s each on 16 vCPUs (AMD EPYC).", "optB88-vdW single point on a slab in our DFT code, with a search for lower electronic states, 2 runs (120 to 129 atoms): 77 to 191 s each on 16 vCPUs (AMD EPYC, Intel Xeon).", "RPBE single point on a slab in our DFT code, with a search for lower electronic states, 2 runs (120 to 129 atoms): 67 to 197 s each on 16 vCPUs (AMD EPYC, Intel Xeon).", "searches for saddles and their ends with a learned potential, and not DFT (129 atoms): 30 s on one shared H100.", "rev-vdW-DF2 force constants of an adsorbate by finite differences in our DFT code, 2 runs (129 atoms): 462 to 936 s each on 16 vCPUs (AMD EPYC, Intel Xeon)."]}